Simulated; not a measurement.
{"formula": "Ti3Zn4", "space_group": "R-3", "property": "electric field gradients and quadrupole couplings", "method": {"name": "r²SCAN", "program": "dft", "known_error": "In our tests on 74 crystals, 83 quadrupole couplings of various elements lay typically 10% from the measured ones, and within 25% four times in five, though small ones can be far off."}, "notes": ["The gradients are for atoms at rest. Vzz is the tensor's principal value of largest size. A coupling is the size of eQVzz/h, for the isotope's tabulated quadrupole moment Q (Stone, IAEA, INDC(NDS)-0833, 2021). A site's number counts its element's sites in the structure's order."], "caution": "Some of these results are doubtful; see the notes after them.", "values": {"sites": {"Ti": {"Vzz_1e21_V_per_m2": 2.9, "asymmetry": 0.65, "isotope": "49Ti", "quadrupole_coupling_size_MHz": 17.3, "highest_NQR_line_MHz": 3.55}, "Zn1": {"Vzz_1e21_V_per_m2": 3.74, "asymmetry": 0.0, "Vzz_axis": "along c (towards a neighbouring Zn)", "isotope": "67Zn", "quadrupole_coupling_size_MHz": 11.0, "highest_NQR_line_MHz": 3.31}, "Zn2": {"Vzz_1e21_V_per_m2": 1.23, "asymmetry": 0.0, "Vzz_axis": "along c (towards a neighbouring Zn)", "isotope": "67Zn", "quadrupole_coupling_size_MHz": 3.64, "highest_NQR_line_MHz": 1.09}, "Zn3": {"Vzz_1e21_V_per_m2": 2.33, "asymmetry": 0.29, "Vzz_axis": "along its bonds to Ti and Zn", "isotope": "67Zn", "quadrupole_coupling_size_MHz": 6.87, "highest_NQR_line_MHz": 2.03}}}, "structure": {"cell": {"a": 11.618, "c": 5.41}, "sites": [["Ti", "18f", 0.0437, 0.2342, 0.1696], ["Zn", "3a", 0, 0, 0], ["Zn", "3b", 0, 0, 0.5], ["Zn", "18f", 0.0459, 0.2353, 0.6628]], "relaxed_in": "r²SCAN", "starting_structure": "a calculated one from the Alexandria database"}, "ground_state": {"method": "r²SCAN", "program": "dft", "energy_above_hull_meV_per_atom": 84, "magnetic_order": "none"}, "notes_on_the_results": {"notes": ["At Ti, a coarser mesh of k-points may change the gradient by up to a quarter, or by 0.04 × 10²¹ V/m² where it is small."]}, "run_times": {"this_property": ["r²SCAN single point with electric field gradients, 2 runs (14 atoms): 9 s (490 k-points) and 16 s (1,080 k-points) on 16 vCPUs (AMD EPYC)."]}}